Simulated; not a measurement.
{"fragment": "CH3NHCH2", "formula": "C2H6N", "face": "Ir(111)", "about": "Part of a network of reactions for the thermal atomic layer deposition of Ir on itself. The slab was cut from the crystal at rev-vdW-DF2's lattice (a = 3.859 Å), and is 11.1 Å thick, with its lowest 67% of atoms held. In rev-vdW-DF2's tests of this slab with Cl, CO and an adatom, a finer k-mesh than the energies' moved an energy of adsorption by up to 0.02 eV (1.0%), a wider cell (where the site was the same) by 0.05 eV (2.3%), and more held layers by 0.06 eV (2.9%), where the percentages are of those energies' mean size.", "method": "Plane-wave PAW DFT. rev-vdW-DF2 made the structures and vibrations, from starts that learned potentials proposed, and r²SCAN+rVV10, optB88-vdW and RPBE are single points on those structures. optB88-vdW is close kin to rev-vdW-DF2, so their agreement shows little, and RPBE has no dispersion, so it binds large fragments too weakly. A star marks what is adsorbed. Each fragment is alone in its cell on a clean face, where a film that grows is crowded and rough. Energies are electronic, with no zero-point energy unless they say so. The slab is Ir96, with its lowest 64 atoms held, in a cell of 1.03 nm² by 27.5 Å, with a dipole correction. Its k-mesh is 2×2 shifted for structures and 3×3 shifted for energies, which are extrapolated from a Gaussian smearing of 0.2 eV. Each energy had a search for lower electronic states. rev-vdW-DF2's also tested for a magnet, and the other methods have spin only where it found one. Free molecules and solids were relaxed in rev-vdW-DF2 too, in cells and meshes of their own, and each method has one cutoff for them and the slab. Atoms count as bonded within 1.22 times the sum of their covalent radii plus 0.1 Å, and hollows of different stacking aren't told apart. Wavenumbers are with the slab held still, so by the reduced mass the stretch of a bond to one of its atoms is too low, by up to about half where that atom is much the lighter.", "search": "The learned potential PET-MAD relaxed 112 starts, which were made by docking it at random sites. It then tried 64 changes to the lowest. Another learned potential relaxed 144 more starts. DFT relaxed 2 of the proposed structures.", "known_errors": ["Against 9 binding energies of H, O and small molecules on Ru, Rh and Ir, derived from measurements, the mean absolute error was 0.33 eV (29% of the mean size) in rev-vdW-DF2, 0.49 (43%) in r²SCAN+rVV10, 0.33 (29%) in optB88-vdW and 0.29 (25%) in RPBE. In rev-vdW-DF2, all of them were too strong. RPBE's error is mostly that of NH₃ and two alkanes, which it binds too weakly or not at all. In rev-vdW-DF2, 7 differences between them of over 0.2 eV (0.61 on average) were 25% off, and 100% had the right sign. So rev-vdW-DF2 missed our pass mark (0.2 eV and 25%, with differences under 50% off and 85% right in sign). Trends between faces are barely tested. No measured case had a halogen, a precursor or a large ligand, or was on Mo or a compound.", "A random 75 early fragments were searched again, about three times as hard and from another seed. In rev-vdW-DF2 that found a state over 0.1 eV lower (3% of a mean formation energy) in 6 of them, by at most 0.8 eV. The larger ones among them had had about 50 to 65 starts on PET-MAD, where later ones have 112."], "first_starts_that_became_something_else_on_PET-MAD": {"CH3NHCH* + H*": 2}, "formation_energy_eV": {"reaction": "2 CH4(g) + NH3(g) → CH3NHCH2* + 2.5 H2(g)", "rev-vdW-DF2": 0.57, "r²SCAN+rVV10": 0.58, "optB88-vdW": 0.57, "RPBE": 1.9, "range": "1.33 eV, 147% of their mean size (0.01 eV without RPBE)", "signs": "agree"}, "in_rev-vdW-DF2": {"bonded": "C to 1 Ir; N to 1 Ir", "bonds_to_the_slab_Å": {"C1–Ir(s)": [2.1], "N4–Ir(s)": [2.15]}, "own_bonds_Å": {"C1–H2": 1.1, "C1–H3": 1.1, "C1–N4": 1.5, "N4–H5": 1.03, "N4–C6": 1.48, "C6–H7": 1.1, "C6–H8": 1.1, "C6–H9": 1.1}, "bader_charge_e": 0.06, "bader_charges_e": {"C1": 0.14, "H2": 0.03, "H3": 0.03, "N4": -0.92, "H5": 0.38, "C6": 0.29, "H7": 0.02, "H8": 0.04, "H9": 0.04}, "work_function_eV": {"clean": 5.75, "with_it": 4.63}, "d_band_centre_of_the_bonded_atoms_when_clean_eV": -2.13, "largest_move_of_a_slab_atom_Å": 0.13, "wavenumbers_cm-1": "85 126 163 255 267 378 427 584 699 834 987 1017 1057 1104 1156 1229 1372 1387 1407 1432 1436 2936 2955 3014 3023 3041 3322", "poses_and_their_eV_above_it_on_the_structures_mesh": [["C to 1 Ir; N to 1 Ir", 0.0], ["C to 1 Ir; N to 1 Ir", 0.83]], "structure_Å": "C1 0.00 0.00 2.13; H2 -0.70 -0.71 2.58; H3 0.95 0.02 2.69; N4 -0.62 1.36 2.15; H5 0.10 2.05 2.37; C6 -1.75 1.51 3.10; H7 -1.41 1.28 4.12; H8 -2.55 0.82 2.81; H9 -2.13 2.54 3.05; Ir(s) 0.35 -0.55 0.13; Ir(s) -1.01 1.80 0.08"}, "run_times": ["a search for a fragment's poses with the learned potential PET-MAD (105 atoms): 566 s on 16 vCPUs (Intel Xeon).", "relaxations with a learned potential, and not DFT (105 atoms): 22 s on one shared H100.", "rev-vdW-DF2 relaxation of a slab, 3 runs (96 to 105 atoms): 58 to 203 s each on 16 vCPUs (AMD EPYC).", "rev-vdW-DF2 single point on a slab, with a search for lower electronic states, 3 runs (96 to 105 atoms): 30 to 511 s each on 16 vCPUs (AMD EPYC).", "r²SCAN+rVV10 single point on a slab, with a search for lower electronic states, 2 runs (96 to 105 atoms): 206 to 220 s each on 16 vCPUs (AMD EPYC).", "optB88-vdW single point on a slab, with a search for lower electronic states, 2 runs (96 to 105 atoms): 52 to 66 s each on 16 vCPUs (AMD EPYC).", "RPBE single point on a slab, with a search for lower electronic states, 2 runs (96 to 105 atoms): 39 to 53 s each on 16 vCPUs (AMD EPYC).", "rev-vdW-DF2 force constants of an adsorbate by finite differences in the DFT code, 2 runs (105 atoms): 711 to 1,048 s each on 16 vCPUs (AMD EPYC, Intel Xeon)."]}